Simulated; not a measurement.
{"formula": "GdYbCd2", "space_group": "Fm-3m", "property": "plasma frequency and Fermi velocity", "method": {"name": "r²SCAN", "program": "The DFT code and BoltzTraP2 26.3.1", "known_error": "In our tests on 28 metals, its plasma frequencies missed the measured ones by 13% in the median and were mostly too high, most of all in the magnets Fe and FeSn, at 1.7 and 2.6 times the measured."}, "notes": ["BoltzTraP2 interpolated the bands from 1521 irreducible k-points. The sums over the Fermi surface are at 300 K, without spin–orbit coupling, averaged over magnetic domains. The plasma frequency is Drude's, unscreened. All electrons are taken to have one mean free path λ, which isn't calculated. Correlations that make electrons heavier are left out.", "These are the figures of the magnetic order that is given, and can change much with that order.", "The remaining notes are on the crystal's structure and ground state.", "r²SCAN binds trivalent Yb too weakly, by about 0.6 eV for each Yb atom beyond its usual error, and divalent YbCl₂ by 0.4, in our tests against measurement. It also puts Yb's filled 4f levels too high, which narrows the gap of a compound of divalent Yb or closes it.", "r²SCAN can choose the wrong magnetic order in a metal."], "caution": "The crystal's structure or ground state is in some doubt; see the notes after the results.", "structure": {"cell": {"a": 7.51}, "sites": [["Gd", "4a", 0, 0, 0], ["Yb", "4b", 0.5, 0.5, 0.5], ["Cd", "8c", 0.25, 0.25, 0.25]], "relaxed_in": "r²SCAN", "starting_structure": "a calculated one from the Alexandria database"}, "values": {"plasma_frequency_eV": 2.78, "rms_fermi_velocity_1e5_m_per_s": 3.19, "resistivity_times_mean_free_path_1e-16_ohm_m2": 22.7}, "ground_state": {"method": "r²SCAN", "program": "dft", "energy_above_hull_meV_per_atom": 5, "magnetic_order": "antiferromagnetic"}, "notes_on_the_results": {"notes": ["On their own k-mesh, these sums have 0.77 states per eV and atom at the Fermi level.", "The remaining notes are on the crystal's structure and ground state.", "Spin–orbit coupling takes the ground state's density of states at the Fermi level from 0.80 to 1.43 per eV per atom. So large a change may come from a sharp peak, and is then unreliable."]}, "run_times": {"this_property": ["r²SCAN single point with band energies, 10 runs (8 atoms, 400 k-points, spin-polarised): from 16 s (bands at 48 k-points) to 91 s (bands at 761 k-points) on 16 vCPUs (Intel Xeon), summing to 8.1 min.", "BoltzTraP2, band interpolation and Boltzmann transport, 5 runs (8 atoms, 36 bands): from 6 s (48 irreducible k-points) to 30 s (1,521 irreducible k-points) on 4 vCPUs, summing to 61 s.", "Together these used 2.2 vCPU-hours."]}}